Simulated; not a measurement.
{"formula": "Er2Ru2O7", "space_group": "Fd-3m", "property": "altermagnetism and spin splitting", "method": {"name": "r²SCAN", "program": "our DFT code", "known_error": "Its classing of a given order agreed with a second analysis for all 137 antiferromagnets in our tests, so it is as sure as the calculated order and structure."}, "notes": ["These values belong to the calculated collinear order, which may well not be the real one, and another order would have others.", "The class leaves out the moments of the 4f electrons that are held in the core, and so holds only while those have no order of their own.", "The remaining notes are on the crystal's structure and ground state.", "Er is calculated as trivalent, with its 4f electrons held in the core, so their moment and levels are left out. Its PAW file is pslibrary's, regenerated with an added f projector that was set by agreement with VASP.", "r²SCAN can choose the wrong magnetic order, or give one to a crystal that really has none."], "caution": "Some of these results are doubtful; see the notes after them.", "values": {"is_altermagnet_without_4f_moments": false, "largest_spin_moment_within_a_sphere_without_4f_moments_μB": 1.18, "best_other_order_less_best_altermagnet_meV_per_magnetic_atom": null}, "structure": {"origin_choice": 2, "cell": {"a": 10.08}, "sites": [["Er", "16c", 0, 0, 0], ["Ru", "16d", 0.5, 0.5, 0.5], ["O", "8a", 0.125, 0.125, 0.125], ["O", "48f", 0.4118, 0.125, 0.125]], "relaxed_in": "r²SCAN", "starting_structure": "a measured one from the Crystallography Open Database"}, "ground_state": {"method": "r²SCAN", "program": "our DFT code", "energy_above_hull_meV_per_atom": 0, "magnetic_order_without_4f_moments": "antiferromagnetic", "kind_of_order_is_decided_in_this_method": false}, "notes_on_the_results": {"notes": ["In the calculated order, spins are opposed in 2/3 of the Ru–Ru pairs at 3.56 Å. The real crystal's pattern can be another.", "It isn't an altermagnet, since a translation takes one spin's atoms to the other's, which makes the two spins' bands the same at every k-point. Of the orders that were searched, the best altermagnet lies within 1 meV per Ru of it, which is too close to rank. That compares the best order of each sort on the structure and k-points of the search's rougher runs, and so leaves out what each gains by relaxing. The two oppose about the same shares of the near pairs of spins, so a list of orders by those shares may show them as one.", "The remaining notes are on the crystal's structure and ground state.", "The magnetic order is undecided, since the states that were compared may fill their orbitals differently.", "In its magnetic order, a distortion shifts atoms by up to 0.02 Å, which is averaged out in the structure that is given.", "Without a U, the gap in r²SCAN of a compound with moments on an open d shell can be several times too narrow.", "The ground state leaves out spin–orbit coupling, which is strong on Ru, and can change or remove the moments, and with them the order and any gap."]}}